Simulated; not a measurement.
{"formula": "BiInS3", "space_group": "P2_1/m", "property": "surface energy and band edges", "of": {"face": "(1 0 0)", "termination": "S, with InS at 1.13 Å beneath it as cut"}, "method": {"name": "r²SCAN+rVV10 on a slab, with HSE06 for the band edges that are marked so", "program": "dft", "known_error": "In our tests on ten faces, ionisation energies were on average 0.4 eV off in HSE06 and 0.8 in r²SCAN, and up to 1.1 and 1.7 too low (MgO), and seven faces' affinities 0.3 and 0.4 eV off on average, and up to 0.9 and 1.2; the surface energy is untested."}, "notes": ["The cut breaks 5.3 In–S (2.61 Å) bonds per nm², for the two new faces together.", "The slab is bare and stoichiometric. A learned potential (PET-OMat) chose its cut and starting positions, from which r²SCAN+rVV10 relaxed it, with its middle held. A reconstruction may have been missed.", "The remaining notes are on the crystal's structure and ground state.", "Without spin–orbit coupling, the gap in r²SCAN+rVV10 of a compound of Pb, Bi or Po can be far wider than the real one, as it is in PbTe and Bi₂Te₃.", "With spin–orbit coupling a gap in r²SCAN+rVV10 is usually too narrow, so it needn't be nearer the real one than the gap without."], "caution": "The crystal's structure or ground state is in some doubt; see the notes after the results.", "values": {"surface_energy_J_per_m2": 0.36, "ionisation_energy_eV": 6.26, "electron_affinity_eV": 4.68, "ionisation_energy_hse06_eV": 6.5, "electron_affinity_hse06_eV": 4.53, "gap_at_face_eV": 1.58, "tensile_surface_stress_averaged_over_directions_N_per_m": 0.3, "outer_atoms_move_out_from_slab_middle_A": {"S": -0.04}}, "structure": {"cell": {"a": 6.535, "b": 3.887, "c": 9.791, "beta": 92.66}, "sites": [["Bi", "2e", 0.1092, 0.25, 0.3512], ["In", "2e", 0.7436, 0.25, 0.9946], ["S", "2e", 0.0713, 0.25, 0.851], ["S", "2e", 0.4269, 0.25, 0.1474], ["S", "2e", 0.748, 0.25, 0.4799]], "relaxed_in": "r²SCAN+rVV10", "starting_structure": "a calculated one from the Materials Project", "slab": {"atoms": 30, "thickness_A": 19.6, "surface_cell": {"a": 3.89, "b": 9.79, "gamma": 90.0}}}, "ground_state": {"method": "r²SCAN+rVV10", "program": "dft", "energy_above_hull_meV_per_atom": 29, "magnetic_order": "none"}, "notes_on_the_results": {"notes": ["The values leave out spin–orbit coupling, which takes the crystal's gap from 1.58 to 1.08 eV, and can move both band edges.", "The remaining notes are on the crystal's structure and ground state.", "The crystal lies 29 meV per atom above another structure of this formula, one built by analogy with a form of InSbS₃, in space group Pnma."]}, "run_times": {"this_property": ["The learned potential PET-OMat, first guess at the structure, which DFT may not use (10 atoms): 7 s on 4 vCPUs (Intel Xeon).", "The learned potential PET-OMat, screening and relaxations of candidate slabs, 3 runs (at most 128 atoms): from 42 s (1 face) to 3.2 min (15 faces) on 16 vCPUs, summing to 5.0 min.", "r²SCAN+rVV10 relaxation in a fixed cell (20 atoms, 10 k-points, cell with vacuum, 7 steps): 76 s on 4 vCPUs (Intel Xeon Platinum 8259CL).", "r²SCAN+rVV10 relaxation in a fixed cell (30 atoms, 10 k-points, cell with vacuum, 7 steps): 18 s on 16 vCPUs (AMD EPYC).", "r²SCAN+rVV10 single point, 4 runs: from 11 s (10 atoms, 60 k-points) to 64 s (30 atoms, 12 k-points, cell with vacuum) on 4 vCPUs (Intel Xeon), summing to 1.9 min.", "r²SCAN+rVV10 relaxation in a fixed cell, 4 runs (cell with vacuum): from 21 s (20 atoms, 15 k-points, 10 steps) to 31 s (30 atoms, 10 k-points, 7 steps) on 16 vCPUs (AMD EPYC), summing to 1.7 min.", "r²SCAN+rVV10 single point, 4 runs (cell with vacuum): from 13 s (20 atoms, 24 k-points) to 20 s (40 atoms, 12 k-points) on 16 vCPUs (AMD EPYC), summing to 66 s.", "r²SCAN+rVV10 single point, 4 runs: from 8 s (10 atoms, 72 k-points) to 20 s (30 atoms, 4 k-points, cell with vacuum) on 4 vCPUs (AMD EPYC), summing to 57 s.", "r²SCAN+rVV10 single point with band energies, 3 runs (cell with vacuum): from 26 s (30 atoms, 18 k-points, bands at 21 k-points) to 33 s (40 atoms, 12 k-points, bands at 21 k-points) on 16 vCPUs (AMD EPYC), summing to 90 s.", "r²SCAN+rVV10 single point with band energies (10 atoms, 36 k-points, bands at 1 k-point): 8 s on 4 vCPUs (AMD EPYC).", "HSE06 single point with band energies (10 atoms, 36 k-points, bands at 5 k-points): 11 s on 16 vCPUs (AMD EPYC).", "HSE06 single point, 3 runs (cell with vacuum): from 29 s (20 atoms, 8 k-points) to 41 s (30 atoms, 4 k-points) on 16 vCPUs (AMD EPYC), summing to 1.7 min.", "Together these used 3.4 vCPU-hours.", "These runs were for 3 cuts of its faces together."]}}